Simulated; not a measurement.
{"formula": "Mg4InGa2", "space_group": "P1", "property": "orbital make-up of the electronic states", "method": {"name": "r²SCAN, with Löwdin's projections of the states", "program": "our DFT code", "known_error": "In our tests on 61 crystals, our DFT code and VASP agreed within 0.05 eV on a centre and 1 point on a share nine times in ten, but another choice of orbitals often changes a share by 10 to 60% of itself, and typically moves a centre by 0.1 eV, or by 0.3 for an early metal's d and 0.7 for a metal's p."}, "notes": ["Our DFT code projects the states on free atoms' orbitals, made orthogonal by Löwdin's method, and our own script averages over energy, so counts and shares are approximate.", "A shell's centre is the mean energy of the middle 80% of its filled states, over all its element's atoms, and its marks are the means around their 10% and 90% points. Its count includes its share of the bonds, so a formally empty shell has one too.", "Energies are from the Fermi level, and states are counted down to −17 eV. A shell may have gaps between its marks, so its centre is a mean and needn't be a level. Weight in a distant band can pull a mark far out, and the centre too.", "Densities of states are of both spins, and are converged to about 5%, except beside narrow peaks and in dips. Those at the Fermi level are averaged over about 0.1 eV, so beside a steep edge they take in its tail.", "The rest of the states lies in shells that aren't named, such as most elements' outer s, or in no orbital, as between the atoms. Most metals' empty p shells aren't projected on, so their neighbours' counts and shares take in part of that weight.", "These states are calculated without spin–orbit coupling, which would split In 5p."], "values": {"filled_shells": {"In 5s": {"electrons_per_atom": 1.5, "centre_eV": -5.46, "lower_mark_eV": -8.2, "upper_mark_eV": -1.6}, "In 5p": {"electrons_per_atom": 3.0, "centre_eV": -2.64, "lower_mark_eV": -6.3, "upper_mark_eV": -0.5}, "Ga 4s": {"electrons_per_atom": 1.6, "centre_eV": -6.07, "lower_mark_eV": -8.8, "upper_mark_eV": -1.7}, "Ga 4p": {"electrons_per_atom": 3.0, "centre_eV": -2.76, "lower_mark_eV": -6.5, "upper_mark_eV": -0.6}}, "states_at_the_fermi_level_per_eV_per_atom": 0.32, "mean_states_per_eV_per_atom_in_ranges_from_the_fermi_level": {"−1.5 to 0 eV": 0.36, "−0.3 to 0 eV": 0.35, "0 to 0.3 eV": 0.33, "0 to 1.5 eV": 0.36}, "shares_at_the_fermi_level_percent": {"Ga 4p": 41, "In 5p": 23, "Ga 4s": 7, "In 5s": 3, "the rest": 25}, "states_at_the_fermi_level_per_eV_per_atom_of_its_element": {"In 5s": 0.07, "In 5p": 0.53, "Ga 4s": 0.081, "Ga 4p": 0.46}}, "structure": {"cell": {"a": 6.028, "b": 7.352, "c": 7.283, "alpha": 101.94, "beta": 101.72, "gamma": 104.43}, "sites": [["Mg", "1a", 0, 0, 0], ["Mg", "1a", 0.0215, 0.6854, 0.6031], ["Mg", "1a", 0.2892, 0.9641, 0.3512], ["Mg", "1a", 0.4081, 0.5523, 0.2875], ["Mg", "1a", 0.5015, 0.4945, 0.7604], ["Mg", "1a", 0.5579, 0.1731, 0.0484], ["Mg", "1a", 0.7734, 0.9438, 0.3459], ["Mg", "1a", 0.9697, 0.3586, 0.8198], ["In", "1a", 0.5811, 0.9009, 0.6877], ["In", "1a", 0.8787, 0.5843, 0.1611], ["Ga", "1a", 0.1021, 0.2926, 0.4069], ["Ga", "1a", 0.1984, 0.0984, 0.7], ["Ga", "1a", 0.3253, 0.7543, 0.9935], ["Ga", "1a", 0.667, 0.3201, 0.4501]], "relaxed_in": "r²SCAN", "starting_structure": "a calculated one from the Alexandria database"}, "ground_state": {"method": "r²SCAN", "program": "our DFT code", "energy_above_hull_meV_per_atom": 77, "magnetic_order": "none"}, "notes_on_the_results": {"notes": ["Within 1.5 eV of the Fermi level the density of states, per eV and atom and averaged over about 0.1 eV, is highest (0.41) at +1.05 eV. Within 1.5 eV of the Fermi level it is lowest (0.31) at +0.50 eV."]}, "run_times": {"this_property": ["Our DFT code, r²SCAN single point with density of states (14 atoms, 175 k-points, 1,200-point k-mesh for the density of states): 3.5 min on 16 vCPUs (AMD EPYC)."]}}